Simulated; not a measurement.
{"formula": "NaTiNbSe4", "space_group": "Cm", "property": "plasma frequency and Fermi velocity", "method": {"name": "r²SCAN", "program": "The DFT code and BoltzTraP2 26.3.1", "known_error": "In our tests on 28 metals, its plasma frequencies missed the measured ones by 13% in the median and were mostly too high, most of all in the magnets Fe and FeSn, at 1.7 and 2.6 times the measured."}, "notes": ["BoltzTraP2 interpolated the bands from 3692 irreducible k-points. The sums over the Fermi surface are at 300 K, without spin–orbit coupling. The plasma frequency is Drude's, unscreened. All electrons are taken to have one mean free path λ, which isn't calculated. Correlations that make electrons heavier are left out.", "These are the figures of the magnetic order that is given, and can change much with that order.", "The remaining notes are on the crystal's structure and ground state.", "Without a U, r²SCAN can turn an insulating sulfide or selenide with moments into a metal, as r²SCAN did GaV₄S₈ in our tests, though most such metals had no gap in HSE06 either.", "r²SCAN can give a metal moments that are too large, or that the real one lacks, and can choose the wrong order."], "caution": "Some of these results are doubtful; see the notes after them.", "values": {"plasma_frequency_eV": 0.93, "rms_fermi_velocity_1e5_m_per_s": 1.89, "resistivity_times_mean_free_path_1e-16_ohm_m2": 119, "lowest_plasma_frequency_eV": 0.27, "highest_plasma_frequency_eV": 1.45, "resistivity_times_mean_free_path_along_best_axis_1e-16_ohm_m2": 53.1, "resistivity_times_mean_free_path_along_worst_axis_1e-16_ohm_m2": 960}, "structure": {"cell": {"a": 15.444, "b": 3.64, "c": 6.289, "beta": 110.96}, "sites": [["Na", "2a", 0, 0, 0], ["Ti", "2a", 0.2514, 0, 0.2865], ["Nb", "2a", 0.7488, 0, 0.73], ["Se", "2a", 0.1347, 0, 0.4927], ["Se", "2a", 0.3518, 0, 0.0183], ["Se", "2a", 0.6507, 0, 0.0099], ["Se", "2a", 0.863, 0, 0.5154]], "relaxed_in": "r²SCAN", "starting_structure": "a calculated one, made by putting other elements into a structure from the Materials Project or the Crystallography Open Database and relaxing it with the learned potential PET-OMat"}, "ground_state": {"method": "r²SCAN", "program": "dft", "energy_above_hull_meV_per_atom": 59, "magnetic_order": "antiferromagnetic", "kind_of_order_is_decided_in_this_method": false}, "notes_on_the_results": {"notes": ["The plasma frequency is 1.45 eV along b, 0.64 at 5° from c and 0.27 at 5° from the normal to the bc plane, with a root mean square of 0.93. On their own k-mesh, these sums have 0.22 states per eV and atom at the Fermi level.", "The resistivity times λ is 53.1 × 10⁻¹⁶ Ω m² along b, 187 at 4° from c and 960 at 4° from the normal to the bc plane, with a harmonic mean of 119.", "In this method it has few carriers, whose number rests on a slight overlap of the bands, so these figures are only rough.", "The remaining notes are on the crystal's structure and ground state.", "The crystal's relaxation moved far from the starting structure.", "The magnetic order is undecided, since the lowest states are too close to rank with confidence."]}, "run_times": {"this_property": ["r²SCAN single point with band energies, 14 runs (14 atoms, 320 k-points, spin-polarised): from 68 s (bands at 67 k-points) to 4.4 min (bands at 738 k-points) on 16 vCPUs (Intel Xeon), summing to 45 min.", "BoltzTraP2, band interpolation and Boltzmann transport, 4 runs (14 atoms, 10 bands): from 2 s (67 irreducible k-points) to 8 s (1,366 irreducible k-points) on 4 vCPUs, summing to 16 s.", "BoltzTraP2, band interpolation and Boltzmann transport (14 atoms, 10 bands, 3,692 irreducible k-points): 44 s on 32 vCPUs (AMD EPYC).", "Together these used 12 vCPU-hours."]}}